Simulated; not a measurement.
{"formula": "Sr2NiAg", "space_group": "Amm2", "property": "relaxed structure and formation energy", "method": {"name": "r²SCAN", "program": "dft", "known_error": "On alloys and other crystals with few anions or none in our tests, it missed measured formation enthalpies by 0.05 eV per atom and volumes by 1.5% on average. Its competing phases and elements may have used any of our builds. Put on one zero, their energies agreed within 0.13 meV per atom in nine of ten, but about one magnetic run in fifty ended in another state."}, "notes": ["A learned potential took the relaxation's first steps, and DFT finished it. No distortion of lower symmetry was looked for, except any that an order of spins or orbitals brings, so the crystal may be unstable against one.", "The hull is built from a list of measured and predicted phases of these elements, in the same method. Most of those were relaxed by a learned potential and then loosely by DFT, which in a few left the potential's cell as it was.", "In our tests the cohesive energies of 22 transition metals missed by 0.4 eV per atom on average, and a compound carries its elements' errors in proportion.", "The states at the Fermi level are averaged over about 0.1 eV.", "A label such as Sr1 counts that element's sites, in the structure's order.", "The formation energy is relative to fcc Sr (ferromagnetic in r²SCAN, unlike the real metal; the moments lower that metal by about 8 meV per Sr atom), ferromagnetic fcc Ni and fcc Ag.", "Our list of phases has no other structure of this formula, so none was compared."], "structure": {"cell": {"a": 4.478, "b": 4.423, "c": 11.524}, "sites": [["Sr", "2a", 0, 0, 0], ["Sr", "2b", 0.5, 0, 0.2807], ["Ni", "2a", 0, 0, 0.6981], ["Ag", "2b", 0.5, 0, 0.5814]], "relaxed_in": "r²SCAN", "before_relaxation": {"source": "a calculated one from the Alexandria database", "space_group": "Amm2", "cell": {"a": 4.58, "b": 4.38, "c": 11.569}, "sites": [["Sr", "2a", 0, 0, 0], ["Sr", "2b", 0.5, 0, 0.2809], ["Ni", "2a", 0, 0, 0.7008], ["Ag", "2b", 0.5, 0, 0.5794]]}}, "values": {"formation_energy_eV_per_atom": -0.057, "energy_above_hull_meV_per_atom": 110, "cohesive_energy_eV_per_atom": 2.83, "band_gap_eV": 0.0, "states_at_fermi_level_per_eV_per_atom": 0.52, "unenhanced_sommerfeld_coefficient_mJ_per_K2_per_mol_of_atoms": 1.22, "density_g_per_cm3": 4.97, "volume_Å3_per_atom": 28.53, "magnetic_order": "none", "dimensions_of_bonding": 3, "is_polar": true, "nearest_neighbours_Å": {"Ni–Ag": 2.61, "Sr–Ni": 3.18, "Sr–Ag": 3.19}, "neighbours": {"Sr1": "3 Ni (2 at 3.18 and 1 at 3.48 Å), 4 Ag at 3.28 Å and 6 Sr (2 at 3.93 and 4 at 4.04 Å)", "Sr2": "3 Ag (2 at 3.19 and 1 at 3.47 Å), 4 Ni at 3.29 Å and 6 Sr (2 at 3.93 and 4 at 4.04 Å)", "Ni": "2 Ag at 2.61 Å (118° apart) and 7 Sr (2 at 3.18, 4 at 3.29 and 1 at 3.48 Å)", "Ag": "2 Ni at 2.61 Å (118° apart) and 7 Sr (2 at 3.19, 4 at 3.28 and 1 at 3.47 Å)"}, "lowest_mixture_of_other_formulas": [{"formula": "Sr3Ag2", "space_group": "R-3", "share_of_atoms": 0.417, "formation_energy_eV_per_atom": -0.236, "structure_is_from": "the Materials Project"}, {"formula": "Sr2Ni3", "space_group": "P-3m1", "share_of_atoms": 0.417, "formation_energy_eV_per_atom": -0.048, "structure_is_from": "OQMD"}, {"formula": "SrAg", "space_group": "Pnma", "share_of_atoms": 0.167, "formation_energy_eV_per_atom": -0.289, "structure_is_from": "the Materials Project"}], "energy_above_that_mixture_meV_per_atom": 110}, "notes_on_the_results": {"notes": ["No lower state came from starting with parallel or opposed spins."]}, "run_times": {"relaxation_and_ground_state": ["The learned potential PET-OMat, first guess at the structure, which DFT may not use (4 atoms): 10 s on 4 vCPUs (AMD EPYC).", "r²SCAN single point, 10 runs: from 15 s (4 atoms, 270 k-points, light settings) to 86 s (8 atoms, 144 k-points, spin-polarised, light settings) on 4 vCPUs (Intel Xeon), summing to 6.7 min.", "r²SCAN relaxation (4 atoms, 420 k-points, 5 steps): 36 s on 4 vCPUs (Intel Xeon).", "r²SCAN relaxation (4 atoms, 1,944 k-points, 5 steps): 17 s on 16 vCPUs (AMD EPYC).", "r²SCAN single point with band energies (4 atoms, 420 k-points, bands at 318 k-points): 39 s on 4 vCPUs (Intel Xeon).", "Together these used 37 vCPU-minutes."]}}